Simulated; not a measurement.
{"formula": "Mg14NiZn", "space_group": "Amm2", "property": "plasma frequency and Fermi velocity", "method": {"name": "r²SCAN", "program": "The DFT code and BoltzTraP2 26.3.1", "known_error": "In our tests on 28 metals, its plasma frequencies missed the measured ones by 13% in the median and were mostly too high, most of all in the magnets Fe and FeSn, at 1.7 and 2.6 times the measured."}, "notes": ["BoltzTraP2 interpolated the bands from 5380 irreducible k-points. The sums over the Fermi surface are at 300 K, without spin–orbit coupling. The plasma frequency is Drude's, unscreened. All electrons are taken to have one mean free path λ, which isn't calculated. Correlations that make electrons heavier are left out."], "values": {"plasma_frequency_eV": 5.26, "rms_fermi_velocity_1e5_m_per_s": 8.11, "resistivity_times_mean_free_path_1e-16_ohm_m2": 15.2, "lowest_plasma_frequency_eV": 5.12, "highest_plasma_frequency_eV": 5.42, "resistivity_times_mean_free_path_along_best_axis_1e-16_ohm_m2": 14.2, "resistivity_times_mean_free_path_along_worst_axis_1e-16_ohm_m2": 16.1}, "structure": {"cell": {"a": 9.838, "b": 6.303, "c": 10.673}, "sites": [["Mg", "2a", 0, 0, 0], ["Mg", "2a", 0, 0, 0.4994], ["Mg", "4c", 0.2489, 0, 0.6706], ["Mg", "4c", 0.2545, 0, 0.1691], ["Mg", "4d", 0, 0.2487, 0.2547], ["Mg", "4e", 0.5, 0.2474, 0.2292], ["Mg", "8f", 0.2809, 0.243, 0.9271], ["Ni", "2b", 0.5, 0, 0.0148], ["Zn", "2b", 0.5, 0, 0.5022]], "relaxed_in": "r²SCAN", "starting_structure": "a calculated one from the Alexandria database"}, "ground_state": {"method": "r²SCAN", "program": "dft", "energy_above_hull_meV_per_atom": 70, "magnetic_order": "none"}, "notes_on_the_results": {"notes": ["The plasma frequency is 5.42 eV along a, 5.24 along c and 5.12 along b, with a root mean square of 5.26. On their own k-mesh, these sums have 0.33 states per eV and atom at the Fermi level.", "The resistivity times λ is 14.2 × 10⁻¹⁶ Ω m² along a, 15.5 along c and 16.1 along b, with a harmonic mean of 15.2."]}, "run_times": {"this_property": ["r²SCAN single point with band energies, 15 runs (16 atoms, 144 k-points): from 18 s (bands at 55 k-points) to 5.2 min (bands at 1,345 k-points) on 16 vCPUs (Intel Xeon), summing to 27 min.", "BoltzTraP2, band interpolation and Boltzmann transport, 5 runs (16 atoms, 13 bands): from 8 s (55 irreducible k-points) to 28 s (1,951 irreducible k-points) on 4 vCPUs (AMD EPYC), summing to 68 s.", "BoltzTraP2, band interpolation and Boltzmann transport (16 atoms, 13 bands, 5,380 irreducible k-points): 2.1 min on 32 vCPUs (Intel Xeon).", "Together these used 8.4 vCPU-hours."]}}